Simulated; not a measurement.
{"formula": "YMoFe11", "space_group": "Imm2", "property": "magnetic ground state among collinear orders", "method": {"name": "r²SCAN", "program": "dft", "known_error": "On metals of V to Ni other than oxides and halides in our tests, it told rightly whether a magnet has a net moment or is an antiferromagnet in 82 of 96, made strong magnets' net moments 14% too large on average, and gave moments to 13 of 22 that have no magnetic order. Its competing phases and elements may have used any of our builds. Put on one zero, their energies agreed within 0.13 meV per atom in nine of ten, but about one magnetic run in fifty ended in another state."}, "notes": ["The moments are spins alone, and a site's is that within a sphere whose radius is about 0.4 of its atom's shortest bond.", "A label such as Fe1 counts that element's sites, in the structure's order.", "The polarisation is averaged over about 0.1 eV.", "Moments that are too large can reverse the polarisation's sign, as they do in iron.", "r²SCAN puts the magnetic metals Cr, Fe and Co too low in energy beside many of their compounds, so one that has been made can seem unstable, most of all where that element is among its competing phases.", "In our tests r²SCAN made most magnetic metals' net moments too large, a few by over half. A weak moment can be several times too large, and even a large one may not be real."], "caution": "Some of these results are doubtful; see the notes after them.", "values": {"magnetic_order": "ferrimagnetic", "kind_of_order_is_decided_in_this_method": true, "net_moment_μB_per_formula_unit": 26.02, "magnetisation_T": 1.74, "site_moments_μB": {"Y": -0.34, "Mo": -0.88, "Fe1": 2.64, "Fe2": 2.78, "Fe3": 2.6, "Fe4": 2.83, "Fe5": 2.95, "Fe6": 2.5}, "spin_polarisation_at_fermi_level_percent": 7, "list_of_orders": [{"order": "parallel spins on Fe1, Fe2, Fe3, Fe4, Fe5 and Fe6 with Mo opposed", "energy_meV_per_magnetic_atom": 0}, {"order": "spins opposed in none of the Fe6–Fe6 pairs at 2.39 Å, none of the Fe2–Fe6 pairs at 2.43 Å, all of the Fe3–Fe6 pairs at 2.45 Å, none of the Fe4–Fe6 pairs at 2.45 Å and none at 2.50 Å", "energy_meV_per_magnetic_atom": 68}, {"order": "spins opposed in none of the Fe6–Fe6 pairs at 2.39 Å, all of the Fe2–Fe6 pairs at 2.43 Å, none of the Fe3–Fe6 pairs at 2.45 Å, none of the Fe4–Fe6 pairs at 2.45 Å and none at 2.50 Å", "energy_meV_per_magnetic_atom": 85}, {"order": "spins opposed in all of the Fe6–Fe6 pairs at 2.39 Å, half of the Fe2–Fe6 pairs at 2.43 Å, half of the Fe3–Fe6 pairs at 2.45 Å, half of the Fe4–Fe6 pairs at 2.45 Å and half at 2.50 Å", "energy_meV_per_magnetic_atom": 250}]}, "measured": ["Measured on YFe11Mo (tetragonal, I4/mmm): saturation magnetisation 1.12 T.", "Measured on YFe11Mo (alloy, I4/mmm): saturation moment per atom 1.508 μB (5 K, high-field magnetization extrapolated to zero field)."], "structure": {"cell": {"a": 4.806, "b": 8.468, "c": 8.549}, "sites": [["Y", "2a", 0, 0, 0], ["Mo", "2a", 0, 0, 0.3712], ["Fe", "2a", 0, 0, 0.6486], ["Fe", "2b", 0, 0.5, 0.2748], ["Fe", "2b", 0, 0.5, 0.7366], ["Fe", "4d", 0, 0.2889, 0.5094], ["Fe", "4d", 0, 0.3559, 0.0093], ["Fe", "8e", 0.2485, 0.2485, 0.7562]], "relaxed_in": "r²SCAN", "starting_structure": "a calculated one from the Materials Project"}, "ground_state": {"method": "r²SCAN", "program": "dft", "energy_above_hull_meV_per_atom": 55}, "notes_on_the_results": {"notes": ["By their coarse meshes of k-points, the list's energies can be several meV off.", "This is the lowest state found from 49 collinear starts. The list's distances and energies, per Fe, are from rougher runs with fewer k-points, on the structure relaxed from parallel spins. With the two compared states relaxed and with the full k-points, the best other state whose large spins aren't parallel lies 64 meV per Fe higher. The list leaves out further states, from +102 up."]}}